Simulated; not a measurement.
{"formula": "TaMnIrAl", "space_group": "F-43m", "property": "shifts of the vibrations at Γ with pressure", "method": {"name": "harmonic modes at Γ, from force constants by perturbation theory in r²SCAN, in cells with 1% less and more volume, with the shape and atoms relaxed", "program": "The DFT code, with our own scripts for the modes and their slopes", "known_error": "In our tests on 14 insulators without moments, half of 62 measured slopes, all under 10 cm⁻¹ per GPa, were met within 0.4, and nine in ten within 1.1."}, "notes": ["A Grüneisen parameter is −d ln ν/d ln V, and a slope is that times the frequency over the bulk modulus, both at zero pressure and 0 K.", "Polar modes are taken at their transverse frequencies.", "In our tests, two codes' Grüneisen parameters differed by up to 0.15 for lines above 170 cm⁻¹, and mostly by up to 0.4 for those from 90 to 150, and none under 90 was compared.", "The values leave out spin–orbit coupling.", "The remaining notes are on the crystal's structure and ground state.", "In an intermetallic compound, boride, carbide or silicide of a transition metal, the gap in r²SCAN can be too wide as well as too narrow."], "structure": {"cell": {"a": 6.078}, "sites": [["Ta", "4a", 0, 0, 0], ["Mn", "4c", 0.25, 0.25, 0.25], ["Ir", "4d", 0.75, 0.75, 0.75], ["Al", "4b", 0.5, 0.5, 0.5]], "relaxed_in": "r²SCAN", "starting_structure": "a calculated one from the Open Quantum Materials Database"}, "values": {"highest_mode_slope_cm-1_per_GPa": 2.3, "highest_mode_gruneisen_parameter": 1.81, "least_gruneisen_parameter_of_modes_from_50_cm-1": 1.73, "modes": [{"frequency_cm-1": 174, "symmetry": "T2", "allowed_in": "Raman and infrared", "gruneisen_parameter": 2.22, "slope_cm-1_per_GPa": 1.5, "kinetic_energy_and_motion": "Ta 57%, Ir 39%"}, {"frequency_cm-1": 258, "symmetry": "T2", "allowed_in": "Raman and infrared", "gruneisen_parameter": 1.73, "slope_cm-1_per_GPa": 1.8, "kinetic_energy_and_motion": "Mn 73%, Ir 18%"}, {"frequency_cm-1": 319, "symmetry": "T2", "allowed_in": "Raman and infrared", "gruneisen_parameter": 1.81, "slope_cm-1_per_GPa": 2.3, "kinetic_energy_and_motion": "Al 87%"}], "bulk_modulus_GPa": 253}, "ground_state": {"method": "r²SCAN", "program": "dft", "energy_above_hull_meV_per_atom": 0, "magnetic_order": "none"}, "notes_on_the_results": {"notes": ["A separate calculation of its harmonic spectrum, by frozen waves, found no imaginary mode at its own wavevectors."]}, "run_times": {"this_property": ["r²SCAN relaxation in a fixed cell, 3 runs (4 atoms, 9×9×9 k-mesh, 1 step): 7 s each on 4 vCPUs (AMD EPYC), summing to 21 s.", "r²SCAN DFPT Γ-point phonons with their ground state, 3 runs (4 atoms, 9×9×9 k-mesh): 17 to 18 s each on 4 vCPUs (Intel Xeon), summing to 53 s.", "Together these used 4.9 vCPU-minutes."]}}